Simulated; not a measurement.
{"formula": "Sr3Cu2Sc2O5S2", "space_group": "I4/mmm", "property": "phonon spectrum", "method": {"name": "harmonic phonons by finite displacements in r²SCAN", "program": "Our DFT code for the forces and phonopy 4.13 for the interpolation, with our own scripts for the force constants and sums", "known_error": "In our tests of r²SCAN, 11 of 136 crystals with a measured structure had an imaginary mode, and in 7 crystals whose lowest mode was at 20i to 73i cm⁻¹, VASP's lay within 9 cm⁻¹ of it."}, "notes": ["The force constants are from frozen waves at 4 distinct wavevectors, on a superlattice that is at least 8 Å across.", "The LO–TO splitting is from Born charges and ε∞ found by perturbation theory in our DFT code with r²SCAN.", "The optical frequencies at Γ are without the shift of the longitudinal modes.", "The zone's boundary is listed only where a wave doubles the cell.", "The dispersion's lines are in the reciprocal axes of the conventional cell, and run from Γ up to the wave that doubles the primitive cell. A point with * is interpolated, which is least sure for the lowest branches, and can make a real mode imaginary. At ζ = 0 the longitudinal modes have their shift for that direction. On a superlattice under 10 Å across, a low mode with * can be off by half or more, as one was in our test of HfVGe.", "A negative frequency is an imaginary one.", "Wavevectors q are in the reciprocal axes of the conventional cell.", "The remaining notes are on the crystal's structure and ground state.", "r²SCAN puts Cu's and Ag's filled d levels too high, so such a compound's gap is typically 0.8 to 1.5 eV too narrow, and can close."], "caution": "Some of these results are doubtful; see the notes after them.", "values": {"has_imaginary_modes": true, "most_imaginary_frequency_cm-1": -60, "most_imaginary_at": "q = (1/2, 1/2, 0)", "highest_frequency_cm-1": 805, "optical_frequencies_at_gamma_cm-1": [37, 37, 46, 46, 65, 65, 68, 77, 77, 93, 112, 132, 155, 155, 161, 161, 176, 188, 200, 200, 204, 216, 224, 224, 232, 232, 272, 282, 312, 312, 318, 318, 360, 487, 544, 544, 545, 545, 745], "highest_longitudinal_frequency_at_gamma_cm-1": 805, "frequencies_at_zone_boundary_cm-1": {"q = (1/2, 1/2, 0)": [-60, -57, 46, 56, 57, 68, 70, 73, 73, 81, 81, 140, 142, 142, 143, 144, 147, 147, 148, 196, 210, 221, 228, 238, 238, 254, 264, 271, 318, 318, 352, 403, 403, 420, 420, 454, 460, 523, 525, 620, 732, 767], "q = (1/2, 0, 1/2)": [20, 26, 50, 50, 56, 66, 76, 82, 83, 91, 109, 126, 127, 128, 151, 156, 156, 187, 189, 190, 191, 193, 228, 234, 256, 263, 266, 285, 296, 303, 305, 329, 330, 346, 389, 458, 480, 530, 531, 599, 682, 749], "q = (0, 0, 1)": [30, 30, 40, 40, 43, 43, 55, 55, 58, 64, 79, 79, 93, 138, 139, 156, 156, 160, 160, 190, 200, 200, 204, 214, 216, 224, 224, 232, 232, 274, 281, 312, 312, 318, 318, 442, 487, 544, 544, 545, 545, 805]}, "dispersion_cm-1": {"(ζ, 0, 0)": {"ζ = 0": [0, 0, 0, 37, 46, 46, 54, 65, 68, 77, 77, 77, 93, 112, 132, 155, 157, 161, 176, 188, 193, 200, 200, 204, 216, 224, 224, 232, 236, 272, 282, 312, 312, 318, 360, 394, 487, 544, 544, 545, 627, 745], "ζ = 1/2*": [19, 26, 50, 50, 56, 68, 75, 82, 83, 91, 109, 126, 127, 128, 151, 156, 156, 183, 189, 189, 193, 196, 228, 235, 253, 263, 269, 285, 296, 303, 305, 329, 330, 346, 389, 458, 480, 530, 531, 599, 682, 749], "ζ = 1": [30, 30, 40, 40, 43, 43, 55, 55, 58, 64, 79, 79, 93, 138, 139, 156, 156, 160, 160, 190, 200, 200, 204, 214, 216, 224, 224, 232, 232, 274, 281, 312, 312, 318, 318, 442, 487, 544, 544, 545, 545, 805]}, "(ζ, ζ, 0)": {"ζ = 0": [0, 0, 0, 37, 46, 46, 54, 65, 68, 77, 77, 77, 93, 112, 132, 155, 157, 161, 176, 188, 193, 200, 200, 204, 216, 224, 224, 232, 236, 272, 282, 312, 312, 318, 360, 394, 487, 544, 544, 545, 627, 745], "ζ = 1/4*": [30, 38, 47, 63, 64, 66, 72, 80, 80, 92, 95, 98, 115, 132, 144, 145, 162, 170, 187, 188, 215, 221, 229, 230, 234, 248, 263, 285, 286, 301, 319, 324, 338, 357, 403, 427, 449, 533, 535, 595, 686, 750], "ζ = 1/2": [-60, -57, 46, 56, 57, 68, 70, 73, 73, 81, 81, 140, 142, 142, 143, 144, 147, 147, 148, 196, 210, 221, 228, 238, 238, 254, 264, 271, 318, 318, 352, 403, 403, 420, 420, 454, 460, 523, 525, 620, 732, 767]}, "(0, 0, ζ)": {"ζ = 0": [0, 0, 0, 37, 37, 46, 46, 65, 65, 77, 77, 93, 97, 132, 140, 155, 155, 161, 161, 182, 200, 200, 204, 216, 221, 224, 224, 232, 232, 272, 282, 312, 312, 318, 318, 442, 487, 544, 544, 545, 545, 805], "ζ = 1/2*": [20, 20, 31, 37, 37, 45, 45, 60, 60, 78, 78, 85, 93, 135, 139, 156, 156, 161, 161, 185, 200, 200, 204, 216, 218, 224, 224, 232, 232, 273, 282, 312, 312, 318, 318, 442, 487, 544, 544, 545, 545, 805], "ζ = 1": [30, 30, 40, 40, 43, 43, 55, 55, 58, 64, 79, 79, 93, 138, 139, 156, 156, 160, 160, 190, 200, 200, 204, 214, 216, 224, 224, 232, 232, 274, 281, 312, 312, 318, 318, 442, 487, 544, 544, 545, 545, 805]}}, "density_of_states": {"bin_width_cm-1": 50, "percent_of_modes": [6, 19, 11, 12, 12, 10, 7, 4, 3, 3, 5, 1, 1, 1, 1, 2, 0], "percent_imaginary": 0.7}, "mean_frequency_cm-1": null, "zero_point_energy_meV_per_atom": null, "vibrational_entropy_J_per_K_mol_atoms": null, "isochoric_heat_capacity_J_per_K_mol_atoms": null}, "structure": {"cell": {"a": 4.068, "c": 25.936}, "sites": [["Sr", "2a", 0, 0, 0], ["Sr", "4e", 0, 0, 0.1445], ["Cu", "4d", 0, 0.5, 0.25], ["Sc", "4e", 0, 0, 0.4237], ["O", "2b", 0, 0, 0.5], ["O", "8g", 0, 0.5, 0.0864], ["S", "4e", 0, 0, 0.3009]], "relaxed_in": "r²SCAN", "starting_structure": "a measured one from the Crystallography Open Database"}, "ground_state": {"method": "r²SCAN", "program": "our DFT code", "energy_above_hull_meV_per_atom": 46, "magnetic_order": "none"}, "notes_on_the_results": {"notes": ["There are imaginary modes at 1 of the 4 wavevectors that were calculated. The lowest calculated mode is 60i cm⁻¹ at q = (1/2, 1/2, 0). It has 89% of its kinetic energy on O. O moves furthest. So the crystal would distort at 0 K, unless zero-point motion prevents it. Heat can make such a structure stable, which harmonic phonons can't show.", "The sums over the modes don't count as values, since they need every mode to be real. With every imaginary mode, which is 0.7% of all, taken as a real one of the same size, the sums over the zone give a mean frequency of 244 cm⁻¹, a zero-point energy of 45.4 meV per atom, and at 298 K an entropy of 30.2 and a heat capacity of 21.5 J/(K·mol of atoms). The lowest gap in the spectrum runs from 487 to 523 cm⁻¹."]}, "run_times": {"this_property": ["Our DFT code, r²SCAN single point (14 atoms, 200 k-points): 21 s on 4 vCPUs (AMD EPYC).", "Our DFT code, r²SCAN single point, 42 runs: from 18 s (14 atoms, 200 k-points) to 71 s (28 atoms, 100 k-points) on 16 vCPUs (AMD EPYC), summing to 30 min.", "Our DFT code, r²SCAN DFPT permittivity and Born charges with their ground state (14 atoms, 100 k-points, further k-points of its own for the field's response): 31 s on 16 vCPUs (Intel Xeon).", "phonopy, phonon spectrum and thermal properties from given force constants (14 atoms): 3 s on 4 vCPUs (AMD EPYC).", "phonopy, phonon density of states from given force constants (14 atoms): 2 s on 4 vCPUs (AMD EPYC).", "phonopy, phonon dispersion from given force constants (14 atoms): 2 s on 4 vCPUs (AMD EPYC).", "Together these used 8.1 vCPU-hours."]}}